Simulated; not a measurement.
{"material": "amorphous Al₆₁La₂₈Zr₁₁ oxide", "family": "amorphous high-κ oxides", "design": {"base": "Al", "second": "La", "second_percent": 28, "third": "Zr", "third_percent": 11, "fourth": null, "fourth_percent": 0, "nitrogen": 0}, "nominal_atomic_percent": {"Al": 23.87, "La": 10.96, "O": 60.86, "Zr": 4.31}, "method": "The learned potential PET-MAD-S 1.6 cooled 6 melts of about 100 atoms (starting temperature 3200 to 3900 K) at 71 to 85 K/ps, with its pressure corrected to DFT's, to 45% of their starting temperature, and then to 300 K in a few ps. r²SCAN+rVV10 then relaxed each glass's atoms and volume at 0 K. Springs kept the hot anions from pairing. So fast a quench leaves more disorder than a real glass has, and the composition may really crystallise or unmix. VASP then calculated the cells in r²SCAN+rVV10 at one k-point, without spin. A cell counts as relaxed if no force is over 0.15 eV/Å. A learned potential proposes how the ions follow a strain or a field, and directions in which it slides are pinned. That can leave one cell's modulus a fifth too high. The moduli are Voigt's averages, an upper bound. Neighbours are counted within 1.32 times the cation's usual distance to its three nearest anions, and their means are over the cations. The mean bond length averages each kind of bond's median. The formation energy is from the elements' crystals and molecules, whose runs had their own cutoff and k-meshes, with no correction. The electrons' responses are plain r²SCAN's. The spectrum is of independent electrons on a finer mesh, with the empty bands raised by HSE06's shift. Tauc's line is fitted where α is 30,000 to 200,000 per cm, and no gap is given where it ends well below the cells' lowest transitions. The index is at 633 nm, from ε∞ in a finite field, with that spectrum's dispersion.", "check_against_measurements": {"summary": "Against measurements on dense films and bulk glasses of oxides and oxynitrides, this method's mean error, and its root-mean-square error in a change, were: density 1% low and 5% (45 cases); Young's modulus 18% low and 21% (29 cases); index 1% high and 3% (34 cases); dielectric constant κ 3% low and 37% (76 cases); Tauc gap 13% low and 23% (31 cases, and 1 with no value). Over amorphous materials of all sorts, they were 1% high and 2% for 50 bond lengths, and 1% high and 13% for 53 coordination numbers. No formation energy or thermal conductivity was compared.", "properties": {"density": {"bar": "met", "least_change_taken_as_resolved": "12%"}, "Young's modulus": {"bar": "missed, with an error in a change of 21% (23% among films), against a bar of 11% and 64% for predicting no change", "least_change_taken_as_resolved": "26%"}, "refractive index": {"bar": "missed, with an error in a change of 4.1% among films, against a bar of 3.5% and 19% for predicting no change", "least_change_taken_as_resolved": "7%"}, "dielectric constant κ": {"bar": "missed, with an error in a change of 37% (45% among films), against a bar of 15% and 90% for predicting no change", "least_change_taken_as_resolved": "57%"}, "Tauc gap": {"bar": "missed, with an error in a change of 23%, against a bar of 9% and 39% for predicting no change", "least_change_taken_as_resolved": "26%"}, "mean bond length": {"bar": "missed, with an error in a change of 2.7% among films, against a bar of 2% and 22% for predicting no change", "least_change_taken_as_resolved": "4%"}, "mean coordination number": {"bar": "missed, with an error in a change of 13% (15% among films), against a bar of 10% and 69% for predicting no change", "least_change_taken_as_resolved": "17%"}}}, "density_g_per_cm3": {"mean": 4.478, "standard_error": 0.027, "cells": 6}, "youngs_modulus_gpa": {"mean": 108.837, "standard_error": 2.961, "cells": 6}, "refractive_index": {"mean": 1.849, "standard_error": 0.006, "cells": 4}, "static_dielectric_constant": {"mean": 14.357, "standard_error": 0.431, "cells": 4}, "tauc_gap_ev": {"mean": 5.78, "standard_error": 0.048, "cells": 4}, "mean_coordination": {"mean": 5.368, "standard_error": 0.031, "cells": 6}, "mean_bond_length_angstrom": {"mean": 2.102, "standard_error": 0.006, "cells": 6}, "formation_energy_ev_per_atom": {"mean": -3.449, "standard_error": 0.007, "cells": 6}, "reuss_lower_bound_on_youngs_modulus_gpa": 98.497, "neighbours": {"Al": {"O": {"number": 4.35, "median_distance_angstrom": 1.782}}, "La": {"O": {"number": 7.215, "median_distance_angstrom": 2.515}}, "O": {"Al": {"number": 1.709, "median_distance_angstrom": 1.782}, "La": {"number": 1.288, "median_distance_angstrom": 2.515}, "Zr": {"number": 0.453, "median_distance_angstrom": 2.132}}, "Zr": {"O": {"number": 6.346, "median_distance_angstrom": 2.132}}}, "spectrum": {"note": "Near and below the gap it includes the defect states that so fast a quench leaves.", "photon_energy_ev": [4.8, 5.3, 5.8, 6.3, 6.8, 7.3, 7.8, 8.3, 8.8], "epsilon_2": [0.0, 0.0, 0.037, 0.278, 0.983, 2.028, 2.73, 3.044, 3.271]}, "notes_on_the_results": {"remarks": ["HSE06's highest filled and lowest empty levels at Γ, which may be a defect's, lie 5.36, 5.37, 5.51, 5.58 eV apart in the cells. It puts the six levels on each side of the gap 1.25 eV further apart, on average, than r²SCAN does.", "Tauc's line is fitted to the cells' mean r²SCAN spectrum of independent electrons, raised by that much, where α is 30,000 to 200,000 cm⁻¹. α first reaches 10,000 cm⁻¹ at 6.00 eV and 100,000 cm⁻¹ at 6.65 eV.", "The cells' own indices are 1.857, 1.835, 1.862, 1.841, and those cells' mean density is 4.478 g/cm³."]}, "run_times": ["melt and quench on the learned potential PET-MAD-S 1.6 (with VASP's single points, to correct its pressure), 6 runs (97 to 102 atoms): 5,847 to 7,440 s each on 4 vCPUs (AMD EPYC).", "r²SCAN+rVV10 relaxation in VASP, 6 runs (97 to 102 atoms): 411 to 1,992 s each on 16 vCPUs (AMD EPYC, Intel Xeon).", "r²SCAN response to a field in VASP, 4 runs (97 to 102 atoms): 988 to 3,258 s each on 16 vCPUs (AMD EPYC, Intel Xeon).", "r²SCAN+rVV10 force constants in VASP, 4 runs (97 to 102 atoms): 850 to 1,097 s each on 16 vCPUs (AMD EPYC, Intel Xeon).", "r²SCAN+rVV10 elastic constants in VASP, 6 runs (97 to 102 atoms): 758 to 1,566 s each on 16 vCPUs (AMD EPYC, Intel Xeon).", "HSE06 levels in VASP, 4 runs (97 to 102 atoms): 271 to 574 s each on 16 vCPUs (AMD EPYC).", "r²SCAN optical spectrum in VASP, 4 runs (97 to 102 atoms): 503 to 1,122 s each on 16 vCPUs (AMD EPYC, Intel Xeon)."]}